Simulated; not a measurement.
{"formula": "CuScOSe", "space_group": "P222_1", "property": "band gap", "method": {"name": "HSE06, without phonons or spin–orbit coupling, but for the values that name the coupling", "program": "dft", "known_error": "In our tests on 80 compounds of Cu or Ag, HSE06 missed the measured gap by 0.35 eV on average, and was usually too narrow."}, "notes": ["HSE06's band edges were sought on its k-mesh, at points where the ground state's bands lie at or near their edges, and where its own levels pointed to a narrower gap. So a place that symmetry doesn't fix is usually taken from those bands, and is only rough.", "Coordinates of k are in the reciprocal axes of the conventional cell."], "values": {"band_gap_eV": 2.08, "gap_type": "direct", "valence_top_at": "near k = (0.5, 0, 0.47)", "conduction_bottom_at": "near k = (0.5, 0, 0.47)", "least_direct_gap_eV": 2.08, "band_gap_with_spin_orbit_eV": 2.06}, "structure": {"cell": {"a": 5.394, "b": 10.32, "c": 5.39}, "sites": [["Cu", "2a", 0.2447, 0, 0], ["Cu", "2c", 0, 0.1961, 0.25], ["Sc", "2c", 0, 0.5891, 0.25], ["Sc", "2d", 0.5, 0.41, 0.25], ["O", "2b", 0.2497, 0.5, 0], ["O", "2b", 0.7488, 0.5, 0], ["Se", "4e", 0.2878, 0.2159, 0.9571]], "relaxed_in": "r²SCAN", "starting_structure": "a calculated one from the Open Quantum Materials Database"}, "ground_state": {"method": "r²SCAN", "program": "dft", "energy_above_hull_meV_per_atom": 147, "band_gap_eV": 1.32, "magnetic_order": "none"}, "notes_on_the_results": {"notes": ["The gap with spin–orbit coupling is HSE06's, less the 0.02 eV that the coupling takes from the gap in r²SCAN on this structure.", "The remaining notes are on the crystal's structure and ground state.", "The crystal's relaxation began in space group P2_1 with 16 atoms in the primitive cell, and ended within 0.03 Å of the higher symmetry of space group P222_1."]}, "run_times": {"this_property": ["HSE06 single point with band energies (16 atoms, 60 k-points, bands at 3 k-points): 82 s on 16 vCPUs (Intel Xeon).", "r²SCAN+SOC single point with band energies (16 atoms, 36 k-points, with a search for the band edges over many further k-points): 2.4 min on 16 vCPUs (Intel Xeon).", "Together these used 60 vCPU-minutes.", "Of these, the runs added for a study of the band edges with spin–orbit coupling (methods run: r²SCAN+SOC) used 38 vCPU-minutes.", "A calculation may also rest on runs that weren't added for it."]}}